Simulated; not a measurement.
{"formula": "SiC", "space_group": "P6_3mc", "property": "a dopant's or impurity's charge states, levels and formation energy", "of": {"defect": "Be on C's site", "site": ["C", "2a", 0, 0, 0.1874]}, "series": ["Guests on C's site in SiC (P6_3mc)", "Be on C's site in different crystals"], "results": {"r²SCAN": {"method": {"name": "r²SCAN supercell at one k-point, searched from several starting structures in PBEsol, corrected for its size, and set against HSE06's band edges, with the energies of the states that are stable or nearly so from a larger supercell of 184 atoms", "program": "VASP 6.6.1 for the supercells and the alignment of the band edges, and our DFT code for the host's permittivities, gap in HSE06 and competing phases, with our own scripts for the search, the relaxations and the size correction", "known_error": "As it's run here, against 16 measured levels of s and p elements on a site (12 in Si or Ge), this method was 0.09 eV off on average, or 7% of the gap (34% at worst), where guessing mid-gap is 31% off. That passed our mark. It gave no value for 2 more. The tests of the method as it's run here weren't blind: the calculation, and our rules for which values count, were refined after results on those cases had been seen, though nothing was fitted to them. Formation energies were checked only for 8 interstitial 3d metals in Si, and were 0.43 eV (16%) from measured ones on average, and mostly too low.", "formation_energies": "They are VASP's, all lowered by 0.01 eV, which is our DFT code's difference from it on single points at a charge of 0, each with its own elements. That is because VASP's PAW files here are lighter. At a charge of +4 the shifted energy still lies about 0.11 eV above our DFT code's."}, "values": {"host_band_gap_in_HSE06_eV": 3.14, "stable_charges": [4, 3, 1, 0, -1, -2], "further_charges_may_be_stable": true, "transition_levels": [{"charges": "+4/+3", "above_valence_band_eV": 0.75, "below_conduction_band_eV": 2.38}, {"charges": "+3/+1", "above_valence_band_eV": 0.98, "below_conduction_band_eV": 2.16}, {"charges": "+1/0", "above_valence_band_eV": 1.23, "below_conduction_band_eV": 1.91}, {"charges": "0/-1", "above_valence_band_eV": 1.81, "below_conduction_band_eV": 1.33}, {"charges": "-1/-2", "above_valence_band_eV": 2.41, "below_conduction_band_eV": 0.73}], "formation_energy_with_fermi_level_at_valence_band_top_eV": {"+4": 1.42, "+3": 2.17, "+2": 3.17, "+1": 4.14, "0": 5.37, "-1": 7.18, "-2": 9.59}, "formation_energy_with_fermi_level_in_mid_gap_eV": 5.37, "growth_for_these_energies": {"favours_the_defect": "most", "chemical_potentials_from_elements_at_0_K_eV": {"Be": -0.13, "C": -0.59}, "in_equilibrium_with": ["elemental Si", "solid Be₂C from the Materials Project"]}, "unpaired_electrons": {"+4": 0, "+3": 1, "+1": null, "0": 2, "-1": 1, "-2": 0}}, "bader_charges": {"method": "Bader's partition of r²SCAN's density in our DFT code, on VASP's structures and spins, in units of e. They are usually much smaller than formal charges.", "by_the_cell's_charge": {"+4": {"guest": 1.54, "atom_that_it_replaces": -2.89, "nearest_neighbours": [{"element": "C", "count": 3, "mean_charge": -3.06, "in_the_perfect_crystal": -2.89}]}, "+3": {"guest": 1.51, "atom_that_it_replaces": -2.89, "nearest_neighbours": [{"element": "C", "count": 3, "mean_charge": -3.06, "in_the_perfect_crystal": -2.89}]}, "+1": {"guest": 1.33, "atom_that_it_replaces": -2.89, "nearest_neighbours": [{"element": "Si", "count": 4, "mean_charge": 1.88, "in_the_perfect_crystal": 2.89}]}, "0": {"guest": 1.34, "atom_that_it_replaces": -2.89, "nearest_neighbours": [{"element": "Si", "count": 4, "mean_charge": 1.76, "in_the_perfect_crystal": 2.89}]}, "−1": {"guest": 1.35, "atom_that_it_replaces": -2.89, "nearest_neighbours": [{"element": "Si", "count": 4, "mean_charge": 1.64, "in_the_perfect_crystal": 2.89}]}, "−2": {"guest": 1.38, "atom_that_it_replaces": -2.89, "nearest_neighbours": [{"element": "Si", "count": 4, "mean_charge": 1.52, "in_the_perfect_crystal": 2.89}]}}}, "second_code": {"method": "Our DFT code repeated the stable states in r²SCAN as single points on VASP's structures and spins, with its own PAW files and its own energies of the elements. It then searched each for a lower electronic state, with the spin free and the atoms held. The structures, the band edges, any change in a larger supercell and any hydrogen-like estimate are taken from the first calculation, so those aren't checked.", "levels_above_valence_band": {"(+4/+3)": {"VASP_eV": 0.75, "dft_eV": 0.78, "difference_as_percent_of_the_gap": 0.8}, "(+3/+1)": {"VASP_eV": 0.98, "dft_eV": 1.02, "difference_as_percent_of_the_gap": 1.3}, "(+1/0)": {"VASP_eV": 1.23, "dft_eV": 1.24, "difference_as_percent_of_the_gap": 0.2}, "(0/−1)": {"VASP_eV": 1.81, "dft_eV": 1.8, "difference_as_percent_of_the_gap": -0.4}, "(−1/−2)": {"VASP_eV": 2.41, "dft_eV": 2.38, "difference_as_percent_of_the_gap": -0.9}}, "formation_energy_from_the_elements_in_mid_gap": {"VASP_eV": 5.84, "dft_eV": 5.83, "difference_as_percent": -0.2}, "search_by_charge": {"+4": "It found no state more than 0.05 eV lower.", "+3": "It found no state more than 0.05 eV lower.", "+1": "It found no state more than 0.05 eV lower.", "0": "It found no state more than 0.05 eV lower.", "−1": "It found no state more than 0.05 eV lower.", "−2": "It found no state more than 0.05 eV lower."}}, "g0w0": {"method": "Our DFT code ran G₀W₀ from r²SCAN, without spin–orbit coupling, on the host's own cell, with a k-mesh of 6×6×2, and on the defect's closed shells, with the supercell's 96 sites and one k-point. A closed shell's quasiparticle gives the level with the atoms held, and our own code corrects that for the cell's size, taking its charge as a point. VASP's energy of the relaxation that follows is added where an electron leaves, and subtracted where one arrives. A level that takes several electrons at once is the mean of its steps. These levels weren't converged in the cell's size or checked against measurements, and a d or f level can depend strongly on the functional from which G₀W₀ starts.", "host's_gap_eV": 3.47, "levels": {"(+4/+3)": {"r²SCAN's_level_as_percent_of_HSE06's_gap": 24, "G₀W₀'s_level_above_its_valence_band_eV": 0.81, "as_percent_of_its_gap": 23, "steps": [{"from_charge": 4, "to_charge": 3, "G₀W₀'s_level_with_the_atoms_held_eV": 1.08, "r²SCAN's_relaxation_energy_eV": 0.4, "change_in_a_larger_supercell_eV": 0.14}]}, "(−1/−2)": {"r²SCAN's_level_as_percent_of_HSE06's_gap": 77, "G₀W₀'s_level_above_its_valence_band_eV": 2.44, "as_percent_of_its_gap": 70, "steps": [{"from_charge": -2, "to_charge": -1, "G₀W₀'s_level_with_the_atoms_held_eV": 2.12, "r²SCAN's_relaxation_energy_eV": 0.38, "change_in_a_larger_supercell_eV": -0.06}]}}}}, "HSE06": {"method": {"name": "HSE06 supercell at one k-point, with the atoms relaxed from where r²SCAN left them after a search in PBEsol, and corrected for its size, with r²SCAN's changes of energy in a larger supercell of 184 atoms", "program": "Our DFT code, after the semilocal runs in VASP 6.6.1, with our own scripts for the search, the relaxations and the size correction", "known_error": "As it's run here, against 18 measured levels of s and p elements on a site (13 in Si or Ge), this method was 0.08 eV off on average, or 9% of the gap (36% at worst), and mostly too high, where guessing mid-gap is 32% off. That passed our mark. The tests of the method as it's run here weren't blind: the calculation, and our rules for which values count, were refined after results on those cases had been seen, though nothing was fitted to them."}, "values": {"host_band_gap_eV": 3.14, "stable_charges": [4, 3, 2, 0, -1, -2], "further_charges_may_be_stable": true, "transition_levels": [{"charges": "+4/+3", "above_valence_band_eV": 0.75, "below_conduction_band_eV": 2.39}, {"charges": "+3/+2", "above_valence_band_eV": 0.86, "below_conduction_band_eV": 2.28}, {"charges": "+2/0", "above_valence_band_eV": 1.12, "below_conduction_band_eV": 2.02}, {"charges": "0/-1", "above_valence_band_eV": 1.67, "below_conduction_band_eV": 1.47}, {"charges": "-1/-2", "above_valence_band_eV": 2.22, "below_conduction_band_eV": 0.92}], "capture_of_a_carrier": {"charge_before": -1, "captures": "hole", "zero_phonon_line_eV": 1.67, "relaxation_energy_eV": 0.4, "mean_phonon_energy_meV": 83, "huang_rhys_factor": 4.8, "classical_barrier_to_nonradiative_capture_eV": 1.01, "emission_peak_if_radiative_eV": 1.27, "emission_width_at_300_K_eV": 0.45}}}, "DD-RSH-CAM": {"method": {"name": "DD-RSH-CAM supercell at one k-point, with the atoms relaxed from where r²SCAN left them after a search in PBEsol, and corrected for its size, with r²SCAN's changes of energy in a larger supercell of 184 atoms", "program": "Our DFT code, after the semilocal runs in VASP 6.6.1, with our own scripts for the search, the relaxations and the size correction", "known_error": "As it's run here, against 16 measured levels of s and p elements on a site (13 in Si or Ge), this method was 0.10 eV off on average, or 10% of the gap (42% at worst), and mostly too high, where guessing mid-gap is 31% off. That passed our mark. It gave no value for 2 more. The tests of the method as it's run here weren't blind: the calculation, and our rules for which values count, were refined after results on those cases had been seen, though nothing was fitted to them."}, "values": {"host_band_gap_eV": 3.34, "stable_charges": [4, 3, 2, 1, 0, -1, -2], "further_charges_may_be_stable": true, "transition_levels": [{"charges": "+4/+3", "above_valence_band_eV": 0.89, "below_conduction_band_eV": 2.44}, {"charges": "+3/+2", "above_valence_band_eV": 1.01, "below_conduction_band_eV": 2.33}, {"charges": "+2/+1", "above_valence_band_eV": 1.25, "below_conduction_band_eV": 2.09}, {"charges": "+1/0", "above_valence_band_eV": 1.26, "below_conduction_band_eV": 2.08}, {"charges": "0/-1", "above_valence_band_eV": 1.81, "below_conduction_band_eV": 1.53}, {"charges": "-1/-2", "above_valence_band_eV": 2.36, "below_conduction_band_eV": 0.98}], "capture_of_a_carrier": {"charge_before": -1, "captures": "hole", "zero_phonon_line_eV": 1.81, "relaxation_energy_eV": 0.39, "mean_phonon_energy_meV": 83, "huang_rhys_factor": 4.7, "classical_barrier_to_nonradiative_capture_eV": 1.28, "emission_peak_if_radiative_eV": 1.42, "emission_width_at_300_K_eV": 0.44}}}}, "formation_energy_from_the_elements_in_mid_gap": {"about": "The guest comes from its element at 0 K, and any atom that it replaces returns to its own, so no compound limits their chemical potentials. The Fermi level is in the middle of HSE06's gap, and each method has its own lowest charge there. The elements have r²SCAN's structures and magnetic orders in each method, but for weak moments and moves worth under 0.05 eV, and any change that r²SCAN found in a larger supercell is added in each. Unless it's noted otherwise, the r²SCAN and rev-vdW-DF2 values are VASP's, shifted by our DFT code's difference from it on single points in r²SCAN. The HSE06 value comes from the same code and supercells as its levels, with no dispersion forces. The rev-vdW-DF2 value comes from single points in VASP on r²SCAN's structures and spins, at each charge within 0.5 eV of the lowest in r²SCAN. HSE06's and rev-vdW-DF2's formation energies haven't been checked against measurements.", "r²SCAN": {"program": "VASP, shifted towards our DFT code", "charge": 0, "energy_eV": 5.83}, "HSE06": {"program": "our DFT code", "charge": 0, "energy_eV": 5.83, "by_charge_with_fermi_level_at_valence_band_top_eV": {"+4": 1.99, "+3": 2.74, "+2": 3.6, "0": 5.83, "−1": 7.5, "−2": 9.72}}, "rev-vdW-DF2": {"program": "VASP, shifted towards our DFT code", "charge": 0, "energy_eV": 5.53}, "agreement": {"on_the_sign": "they agree", "spread_eV": 0.3, "spread_as_percent_of_the_mean_size": 5}}, "explaining_quantities": {"about": "These are for the first supercell, and the charges that came out stable, except those whose energy is only an estimate. Each functional relaxes from the last one's structure, and stops once it's predicted to gain under 8 meV more (16 in r²SCAN, after its first step), so distances may be a few hundredths of an Å off its own minimum, or still the last one's. One k-point can split bonds that should be equal, by as much as 6% for a soft centre in a narrow gap, and so a splitting of that size doesn't show a real distortion. A guest's move off its site may be false too. Orbitals are Kohn–Sham ones at the supercell's one k-point, which misses the band edges, and count from that functional's own valence-band top with no correction for the cell's charge, so they aren't transition levels. The nearest atoms needn't all be bonded.", "host_band_edges_on_r²SCAN's_structure_with_the_mean_potentials_aligned": {"r²SCAN": {"valence_band_top_eV": 0.0, "conduction_band_bottom_eV": 2.61}, "HSE06": {"valence_band_top_eV": -0.48, "conduction_band_bottom_eV": 2.66}}, "host_static_permittivity_in_r²SCAN_principal_values": [9.8, 9.8, 10.4], "r²SCAN": {"moments_and_shares": "within VASP's atomic spheres", "nearest_atoms_of_the_replaced_atom_Å": {"Si": [1.89, 1.89, 1.89, 1.89]}, "by_charge": {"+4": {"no_atom_moved_in_this_functional": true, "nearest_atoms_Å": {"C": [1.82, 1.83, 1.83], "Si": [2.31]}, "guest_off_its_site_Å": 1.87, "largest_move_of_a_host_atom_Å": 0.27, "the_cell's_moment_μB": 0, "highest_filled_orbital": {"eV": -0.37, "percent_on_the_guest": 0}, "lowest_empty_orbital": {"eV": 1.57, "percent_on_the_guest": 11}}, "+3": {"no_atom_moved_in_this_functional": true, "nearest_atoms_Å": {"C": [1.82, 1.82, 1.83], "Si": [2.28]}, "guest_off_its_site_Å": 1.9, "largest_move_of_a_host_atom_Å": 0.19, "the_cell's_moment_μB": 1, "moment_on_the_guest_μB": 0.07, "highest_filled_orbital": {"eV": 0.85, "percent_on_the_guest": 11}, "lowest_empty_orbital": {"eV": 1.71, "percent_on_the_guest": 2}}, "+1": {"is_settled": false, "no_atom_moved_in_this_functional": true, "nearest_atoms_Å": {"Si": [2.08, 2.09, 2.09, 2.09]}, "guest_off_its_site_Å": 0.03, "largest_move_of_a_host_atom_Å": 0.23, "the_cell's_moment_μB": 3, "moment_on_the_guest_μB": 0.63, "highest_filled_orbital": {"eV": 0.25, "percent_on_the_guest": 22}, "lowest_empty_orbital": {"eV": 1.18, "percent_on_the_guest": 28}}, "0": {"no_atom_moved_in_this_functional": true, "nearest_atoms_Å": {"Si": [1.99, 2.05, 2.06, 2.07]}, "guest_off_its_site_Å": 0.07, "largest_move_of_a_host_atom_Å": 0.17, "the_cell's_moment_μB": 2, "moment_on_the_guest_μB": 0.41, "highest_filled_orbital": {"eV": 0.72, "percent_on_the_guest": 30}, "lowest_empty_orbital": {"eV": 1.45, "percent_on_the_guest": 28}}, "-1": {"no_atom_moved_in_this_functional": true, "nearest_atoms_Å": {"Si": [1.98, 1.98, 2.01, 2.01]}, "guest_off_its_site_Å": 0.04, "largest_move_of_a_host_atom_Å": 0.13, "the_cell's_moment_μB": 1, "moment_on_the_guest_μB": 0.22, "highest_filled_orbital": {"eV": 0.96, "percent_on_the_guest": 30}, "lowest_empty_orbital": {"eV": 1.78, "percent_on_the_guest": 28}}, "-2": {"no_atom_moved_in_this_functional": true, "nearest_atoms_Å": {"Si": [1.95, 1.95, 1.95, 1.96]}, "guest_off_its_site_Å": 0.01, "largest_move_of_a_host_atom_Å": 0.07, "the_cell's_moment_μB": 0, "highest_filled_orbital": {"eV": 1.31, "percent_on_the_guest": 29}, "lowest_empty_orbital": {"eV": 3.03, "percent_on_the_guest": 0}}}}, "HSE06": {"moments_and_shares": "Hirshfeld's and Voronoi's, in our DFT code", "nearest_atoms_of_the_replaced_atom_Å": {"Si": [1.89, 1.89, 1.89, 1.89]}, "by_charge": {"+4": {"nearest_atoms_Å": {"C": [1.82, 1.82, 1.83], "Si": [2.3]}, "guest_off_its_site_Å": 1.88, "largest_move_of_a_host_atom_Å": 0.29, "the_cell's_moment_μB": 0, "highest_filled_orbital": {"eV": -0.38, "percent_on_the_guest": 0}, "lowest_empty_orbital": {"eV": 2.27, "percent_on_the_guest": 7}}, "+3": {"nearest_atoms_Å": {"C": [1.82, 1.82, 1.83], "Si": [2.27]}, "guest_off_its_site_Å": 1.91, "largest_move_of_a_host_atom_Å": 0.21, "the_cell's_moment_μB": 1, "moment_on_the_guest_μB": 0.06, "highest_filled_orbital": {"eV": 1.15, "percent_on_the_guest": 9}, "lowest_empty_orbital": {"eV": 2.37, "percent_on_the_guest": 7}}, "+2": {"nearest_atoms_Å": {"C": [1.82, 1.83, 1.84], "Si": [2.21, 2.22, 2.26]}, "guest_off_its_site_Å": 1.88, "largest_move_of_a_host_atom_Å": 0.33, "the_cell's_moment_μB": 0, "highest_filled_orbital": {"eV": 0.78, "percent_on_the_guest": 8}, "lowest_empty_orbital": {"eV": 2.52, "percent_on_the_guest": 6}}, "0": {"nearest_atoms_Å": {"Si": [1.98, 2.06, 2.07, 2.08]}, "guest_off_its_site_Å": 0.08, "largest_move_of_a_host_atom_Å": 0.18, "the_cell's_moment_μB": 2, "moment_on_the_guest_μB": 0.35, "highest_filled_orbital": {"eV": 0.79, "percent_on_the_guest": 26}, "lowest_empty_orbital": {"eV": 2.02, "percent_on_the_guest": 25}}, "-1": {"nearest_atoms_Å": {"Si": [1.97, 1.97, 2.02, 2.02]}, "guest_off_its_site_Å": 0.07, "largest_move_of_a_host_atom_Å": 0.13, "the_cell's_moment_μB": 1, "moment_on_the_guest_μB": 0.17, "highest_filled_orbital": {"eV": 1.03, "percent_on_the_guest": 26}, "lowest_empty_orbital": {"eV": 2.31, "percent_on_the_guest": 24}}, "-2": {"no_atom_moved_in_this_functional": true, "nearest_atoms_Å": {"Si": [1.95, 1.95, 1.95, 1.96]}, "guest_off_its_site_Å": 0.01, "largest_move_of_a_host_atom_Å": 0.07, "the_cell's_moment_μB": 0, "highest_filled_orbital": {"eV": 1.34, "percent_on_the_guest": 24}, "lowest_empty_orbital": {"eV": 3.56, "percent_on_the_guest": 0}}}}, "DD-RSH-CAM": {"moments_and_shares": "Hirshfeld's and Voronoi's, in our DFT code", "nearest_atoms_of_the_replaced_atom_Å": {"Si": [1.89, 1.89, 1.89, 1.89]}, "by_charge": {"+4": {"nearest_atoms_Å": {"C": [1.82, 1.82, 1.83], "Si": [2.3]}, "guest_off_its_site_Å": 1.88, "largest_move_of_a_host_atom_Å": 0.29, "the_cell's_moment_μB": 0, "highest_filled_orbital": {"eV": -0.39, "percent_on_the_guest": 0}, "lowest_empty_orbital": {"eV": 2.52, "percent_on_the_guest": 7}}, "+3": {"nearest_atoms_Å": {"C": [1.82, 1.82, 1.83], "Si": [2.27]}, "guest_off_its_site_Å": 1.92, "largest_move_of_a_host_atom_Å": 0.21, "the_cell's_moment_μB": 1, "moment_on_the_guest_μB": 0.06, "highest_filled_orbital": {"eV": 1.18, "percent_on_the_guest": 9}, "lowest_empty_orbital": {"eV": 2.63, "percent_on_the_guest": 8}}, "+2": {"nearest_atoms_Å": {"C": [1.83, 1.83, 1.84], "Si": [2.22, 2.22, 2.26]}, "guest_off_its_site_Å": 1.88, "largest_move_of_a_host_atom_Å": 0.33, "the_cell's_moment_μB": 0, "highest_filled_orbital": {"eV": 0.81, "percent_on_the_guest": 8}, "lowest_empty_orbital": {"eV": 2.79, "percent_on_the_guest": 6}}, "+1": {"nearest_atoms_Å": {"Si": [2.1, 2.1, 2.11, 2.11]}, "guest_off_its_site_Å": 0.03, "largest_move_of_a_host_atom_Å": 0.25, "the_cell's_moment_μB": 3, "moment_on_the_guest_μB": 0.56, "highest_filled_orbital": {"eV": 0.32, "percent_on_the_guest": 20}, "lowest_empty_orbital": {"eV": 2.04, "percent_on_the_guest": 26}}, "0": {"nearest_atoms_Å": {"Si": [1.99, 2.06, 2.08, 2.08]}, "guest_off_its_site_Å": 0.08, "largest_move_of_a_host_atom_Å": 0.18, "the_cell's_moment_μB": 2, "moment_on_the_guest_μB": 0.35, "highest_filled_orbital": {"eV": 0.82, "percent_on_the_guest": 26}, "lowest_empty_orbital": {"eV": 2.27, "percent_on_the_guest": 25}}, "-1": {"nearest_atoms_Å": {"Si": [1.97, 1.98, 2.02, 2.03]}, "guest_off_its_site_Å": 0.07, "largest_move_of_a_host_atom_Å": 0.13, "the_cell's_moment_μB": 1, "moment_on_the_guest_μB": 0.17, "highest_filled_orbital": {"eV": 1.05, "percent_on_the_guest": 26}, "lowest_empty_orbital": {"eV": 2.57, "percent_on_the_guest": 24}}, "-2": {"no_atom_moved_in_this_functional": true, "nearest_atoms_Å": {"Si": [1.95, 1.95, 1.95, 1.96]}, "guest_off_its_site_Å": 0.01, "largest_move_of_a_host_atom_Å": 0.07, "the_cell's_moment_μB": 0, "highest_filled_orbital": {"eV": 1.35, "percent_on_the_guest": 24}, "lowest_empty_orbital": {"eV": 3.77, "percent_on_the_guest": 0}}}}}, "structure": {"host": {"relaxed_in": "r²SCAN", "relaxed_by": "our DFT code", "cell": {"a": 3.078, "c": 10.077}, "sites": [["Si", "2a", 0, 0, 0], ["Si", "2b", "1/3", "2/3", 0.2501], ["C", "2a", 0, 0, 0.1874], ["C", "2b", "1/3", "2/3", 0.4381]], "starting_structure": "a calculated one from the Alexandria database"}, "defect_in_r²SCAN": {"supercell_vectors_Å": [[0.0, 0.0, 10.077], [9.233, 5.331, 0.0], [0.0, 10.662, 0.0]], "the_16_nearest_atoms_from_the_guest_by_charge_Å": {"+4": [["C", 1.5, -0.84, 0.6], ["C", 0.02, 0.02, -1.82], ["C", 0.01, 1.73, 0.6], ["Si", 1.63, 0.95, 1.33], ["Si", 1.64, -0.93, -1.34], ["Si", 0.01, 1.89, -1.34], ["Si", 0.1, -1.89, 1.35], ["Si", -1.59, 1.06, 1.35], ["Si", -1.58, -0.91, -1.53], ["C", -0.01, -3.56, 0.61], ["C", -1.53, -2.68, -1.89], ["C", -3.09, 1.78, 0.61], ["C", -3.09, 0.02, -1.89], ["C", 0.0, -1.77, 3.17], ["C", 1.55, -2.68, -1.9], ["C", -1.54, 0.9, 3.17]], "+3": [["C", 0.04, 1.71, 0.63], ["C", 0.05, -0.01, -1.82], ["C", 1.46, -0.9, 0.64], ["Si", 0.03, 1.86, -1.32], ["Si", -1.56, 0.98, 1.34], ["Si", -1.55, -0.92, -1.42], ["Si", 1.63, 0.89, 1.36], ["Si", 1.64, -0.97, -1.3], ["Si", -0.02, -1.92, 1.37], ["C", -1.54, 2.65, -1.87], ["C", -3.08, -0.02, -1.85], ["C", -3.09, 1.73, 0.64], ["C", -1.52, -2.7, -1.83], ["C", 1.58, 2.65, -1.87], ["C", 3.11, 1.75, 0.66], ["C", -1.53, 0.83, 3.18]], "+1, not settled": [["Si", 1.69, -0.98, 0.72], ["Si", -0.01, 1.96, 0.72], ["Si", -0.01, 0.0, -2.09], ["Si", -1.71, -0.98, 0.72], ["C", 1.56, 0.9, -2.52], ["C", -0.01, -1.81, -2.52], ["C", -1.57, 0.91, -2.52], ["C", 3.11, 0.0, 0.02], ["C", 1.55, 2.7, 0.02], ["C", 1.55, -2.71, 0.02], ["C", -1.56, -2.7, 0.02], ["C", -1.58, 2.7, 0.02], ["C", -3.13, 0.01, 0.02], ["C", 1.55, -0.9, 2.59], ["C", -0.01, 1.8, 2.59], ["C", -1.57, -0.9, 2.58]], "0": [["Si", -1.61, -0.95, 0.67], ["Si", 0.1, 1.95, 0.64], ["Si", 1.73, -0.91, 0.65], ["Si", 0.09, 0.05, -2.07], ["C", -3.09, 0.02, -0.01], ["C", -1.49, 2.71, -0.02], ["C", -1.49, 0.93, -2.55], ["Si", 0.05, 0.02, 3.1], ["C", 0.07, -1.77, -2.55], ["C", -1.52, -2.71, -0.01], ["C", -1.52, -0.89, 2.57], ["C", 0.07, 1.82, 2.52], ["C", 1.61, -2.67, -0.02], ["C", 1.62, -0.87, 2.53], ["C", 3.2, 0.03, -0.02], ["C", 1.64, 0.94, -2.58]], "-1": [["Si", -1.6, -0.95, 0.67], ["Si", -0.01, 0.07, -1.98], ["Si", 1.65, -0.88, 0.74], ["Si", 0.08, 1.9, 0.66], ["C", 1.57, -2.65, 0.03], ["C", 0.02, -1.76, -2.54], ["C", -1.52, 2.71, 0.01], ["C", -3.11, 0.02, 0.02], ["C", -1.55, -2.71, 0.02], ["Si", 0.02, 0.02, 3.13], ["C", -1.55, -0.89, 2.58], ["C", 1.59, 0.94, -2.55], ["C", 3.15, 0.03, 0.02], ["C", 0.03, 1.83, 2.56], ["C", -1.56, 0.95, -2.57], ["C", 1.6, -0.88, 2.61]], "-2": [["Si", -0.01, 1.85, 0.63], ["Si", 1.6, -0.93, 0.63], ["Si", -1.6, -0.92, 0.63], ["Si", 0.0, 0.0, -1.96], ["Si", 0.0, 0.0, 3.08], ["C", 1.56, 2.72, -0.01], ["C", 0.0, 1.82, 2.55], ["C", 1.58, -0.91, 2.55], ["C", -1.58, -0.91, 2.55], ["C", 3.14, -0.01, -0.01], ["C", -1.57, -2.72, -0.01], ["C", -3.14, 0.0, -0.01], ["C", 1.57, -2.72, -0.01], ["C", -1.57, 2.72, -0.01], ["C", 1.56, 0.9, -2.58], ["C", -1.56, 0.9, -2.58]]}}}, "notes": {"on all the methods": ["Charges from +4 to −2 were calculated, in a supercell of 96 atoms whose images lie 10.1 Å apart. There, at one mean-value k-point, away from Γ, VASP relaxed 131 defect structures with PBEsol, and then, with r²SCAN, the best at each charge that the defect held. A relaxation stops, often at its first step in the second functional, once it is predicted to gain under 4 meV more in the first or 8 meV in the second (16 after its first step), and that gain is counted. One that runs out of steps may have up to 50 meV left. The size correction (after Kumagai and Oba) uses a static permittivity of 9.8 to 10.4 by axis. Of the structures in PBEsol, 52 began from random distortions on the reported site, at charges of +4, +3, +2, +1, 0, −1 and −2. Where PBEsol left other forms near the best there, the lowest few were relaxed in r²SCAN too. Last, six in PBEsol began from the best structure of a nearby charge. That stage found no clearly lower state that is counted. Each of two sites of C had its own search through the charges. The numbers here are for the site C1, on which the defect costs least in r²SCAN, to within 0.05 eV, at a charge of 0.", "The levels on the other site are only for information, and are from r²SCAN's energies in the first supercell, counted from HSE06's valence-band top. On C2 it costs 0.05 eV more in mid-gap, and has (+4/+3) at 0.64 eV; (+3/+2) at 1.00 eV; (+2/+1) at 1.01 eV; (+1/0) at 1.17 eV; (0/−1) at 1.82 eV; (−1/−2) at 2.54 eV.", "No charge more positive than +4 was calculated, though it may reach one, so a level may be missing, and the formation energy too high.", "Only the nearest neighbours are listed, so longer bonds may be left out.", "An element's sites are numbered in the order in which the structure lists them.", "Every value leaves out spin–orbit coupling, which in r²SCAN hardly changes the host's gap.", "The host was relaxed with its symmetry kept. On a coarser k-mesh that both codes took, VASP's gap with the supercell's PAW files differs from our DFT code's in HSE06 by +0.004 eV (+0.1%), and in DD-RSH-CAM by +0.027 eV (+0.8%).", "DD-RSH-CAM's share of exact exchange comes from the electronic permittivity in r²SCAN, and wasn't made self-consistent. Fitted to the screening in the random-phase approximation on r²SCAN's bands, its inverse range is 1.45 Å⁻¹.", "The search can still miss a lower structure. In 91 settled defects of a random sample, twelve further random starting structures at each charge that they held lowered the least energy at some Fermi level by over 0.1 eV in 11, in r²SCAN's first supercell. The median of those falls was 0.4 eV (17% of the gap), and the largest 1.9 eV. Counting unstable charges too, 27 of 424 states fell by over 0.1 eV. This record's values include no such further random structures.", "To scale any error here, 0.1 eV is 3.2% of this crystal's gap in HSE06. The tests and other runs of ours that the methods' notes cite mostly used earlier builds of the programs."], "on r²SCAN": ["Aligned by the mean electrostatic potential, HSE06's valence-band top lies 0.48 eV below r²SCAN's, and its conduction-band bottom 0.05 eV above r²SCAN's, whose gap is 2.61 eV with the supercell's settings. Unless it is said below, a deep level stays put while those edges move, so its depth changes by that edge's shift.", "With r²SCAN, VASP also relaxed the states that are stable or nearly so in a larger supercell, of 184 atoms whose images lie 13.0 Å apart, and corrected them likewise. That changed their energies by −0.14 eV at +4, −0.01 eV at +3, +0.12 eV at +2, −0.03 eV at +1, −0.01 eV at 0, +0.01 eV at −1, +0.07 eV at −1 with the hole trapped and −0.04 eV at −2. The results include those changes, while the structures and the relaxation that follows a capture are the first cell's. Any other charge takes the change of the nearest one that was repeated without a trapped carrier. Counting from the valence-band top, the first cell alone gave (+4/+3) at 0.62 eV; (+3/+2) at 0.86 eV; (+2/+1) at 1.13 eV; (+1/0) at 1.21 eV; (0/−1) at 1.79 eV; (−1/−2) at 2.47 eV. A still larger cell might move (+4/+3) by up to as much again, either way.", "The level (+3/+1) takes more than one electron at once, but there the charge +2 lies 0.01 eV higher, so near that a negative U isn't shown.", "At a charge of −2, it has 4 Si at 1.95 Å, where C had 4 Si at 1.89 Å. At a charge of −1, with one unpaired electron and 35% of the atoms' spin on one Be, it has 4 Si at 1.98 to 2.01 Å, where C had 4 Si at 1.89 Å. At a charge of 0, with two unpaired electrons and 33% of the atoms' spin on one Be, it has 4 Si at 1.99 to 2.07 Å, where C had 4 Si at 1.89 Å. At a charge of +1, with three unpaired electrons and 35% of the atoms' spin on one Be, it has 4 Si at 2.09 Å, where C had 4 Si at 1.89 Å. At a charge of +3, with one unpaired electron and 47% of the atoms' spin on one Si and one Be, it has 3 C at 1.83 Å, where C had 4 Si at 1.89 Å (of which 4 Si are now 2.28 to 3.88 Å away), and lies 1.9 Å off the site.", "Of that relaxation, 0.10 eV is the correction for the cell's size, mostly for the ions' polarisation beyond it. The motion and its forces are only those within the cell. By the forces that set off that motion, the phonons' mean energy is 79 meV, and so the Huang–Rhys factor is 4.7. That makes the band 0.41 eV wide at half its height in the cold, and 0.42 eV at 300 K. The two states' parabolas cross 1.4 eV up, which is the classical barrier to capture without light. Any error in HSE06's gap passes into these energies. Stiff modes rule the phonons' mean energy, so the Huang–Rhys factor is a lower bound. In our tests of an earlier version of this method in GaN, emission peaks were 0.15 to 0.9 eV too low, or 4 to 26% of its gap.", "The spin isn't settled, since in the first supercell, with one unpaired electron the charge of +1 lies only about 0.11 eV higher than with three.", "The size correction reaches 2.9 eV in the first supercell, so the energy at a charge of +4 and +3 is less sure. Its structure at a charge of +4 isn't described here, and may differ by bonds that are broken or made. HSE06 often makes so wide a gap too narrow, by a few tenths of an eV or, in the widest, by over 2 eV, so levels may lie further from one edge or both than is given, and one just inside the true gap may be missed. The edges' error also passes into the formation energies of charged states, and of those with a shallow or localised carrier.", "The chemical potentials rest on energies at 0 K in r²SCAN, by our DFT code, of the elements, the host and any competing phases, each relaxed within its symmetry and searched for lower magnetic states in small cells. Those phases were picked from lists of known and predicted crystals by earlier calculations and learned potentials' estimates, so one may have been missed. Unmeasured cells that seem to be only the host with a little of the guest weren't counted."], "on HSE06": ["Our DFT code then relaxed the perfect cell and ten of the defect's structures in HSE06, on the same lattice. The perfect cell's atoms hardly moved. The valence-band top and the gap of 3.14 eV are HSE06's by our DFT code for the crystal's own cell, whose atoms were relaxed likewise, but on a k-mesh and with its symmetry kept. That hardly changed the gap.", "At each structure's end our DFT code searched for a lower electronic state, with the net spin free. The atoms were held in that search, so it can miss a state that is lower only once they have moved. For the states that count it found none more than 0.03 eV lower.", "With r²SCAN, VASP also relaxed the states that are stable or nearly so in a larger supercell, of 184 atoms whose images lie 13.0 Å apart, and corrected them likewise. That changed their energies by −0.14 eV at +4, −0.01 eV at +3, +0.12 eV at +2, −0.03 eV at +1, −0.01 eV at 0, +0.01 eV at −1 and −0.04 eV at −2. HSE06 wasn't run in that cell, and its energies at those charges are given the same changes. A still larger cell might move a level by up to as much again, either way. Any other charge takes the change of the nearest one that was repeated without a trapped carrier. Where its own hole is spread and not trapped, that state takes the change of the one without it.", "As the Fermi level rises through the gap, the defect's charge goes from +4 to +3, then +2, then 0, then −1, then −2. (+4/+3) lies 0.75 eV above the valence-band top and 2.39 eV below the conduction-band bottom. (+3/+2) lies 0.86 eV above the valence-band top and 2.28 eV below the conduction-band bottom. (+2/0) lies 1.12 eV above the valence-band top and 2.02 eV below the conduction-band bottom. It takes more than one electron at once, but there the charge +1 lies 0.00 eV higher, so near that a negative U isn't shown. (0/−1) lies 1.67 eV above the valence-band top and 1.47 eV below the conduction-band bottom. (−1/−2) lies 2.22 eV above the valence-band top and 0.92 eV below the conduction-band bottom.", "At a charge of −2, it has 4 Si at 1.95 Å, where C had 4 Si at 1.89 Å. At a charge of −1, with one unpaired electron and 53% of the atoms' spin on two Si and one Be, it has 4 Si at 1.97 to 2.02 Å, where C had 4 Si at 1.89 Å. At a charge of 0, with two unpaired electrons and 56% of the atoms' spin on one Be and three Si, it has 4 Si at 1.98 to 2.08 Å, where C had 4 Si at 1.89 Å. At a charge of +2, it has 3 C at 1.83 Å and 2 Si at 2.22 Å, where C had 4 Si at 1.89 Å (of which 2 Si are now 2.46 to 3.72 Å away), and lies 1.9 Å off the site. At a charge of +3, with one unpaired electron, it has 3 C at 1.82 Å, where C had 4 Si at 1.89 Å (of which 4 Si are now 2.28 to 3.92 Å away), and lies 1.9 Å off the site.", "The defect's own relaxation in HSE06 gained 0.01 eV at +4, 0.01 eV at +3, 0.00 eV at +2, 0.01 eV at +1, 0.00 eV at 0, 0.01 eV at −1 and 0.00 eV at −2.", "At a charge of −1 the defect can capture a hole from the valence-band top, which frees 1.67 eV. The atoms then move, by 0.9 amu^½ Å in mass-weighted distance, and give 0.40 eV to phonons, so the emission peaks at 1.27 eV. Of that relaxation, 0.10 eV is the correction for the cell's size, mostly for the ions' polarisation beyond it. The motion and its forces are only those within the cell. By the forces that set off that motion, the phonons' mean energy is 83 meV, and so the Huang–Rhys factor is 4.8. That makes the band 0.43 eV wide at half its height in the cold, and 0.45 eV at 300 K. The two states' parabolas cross 1.0 eV up, which is the classical barrier to capture without light. Any error in HSE06's gap passes into these energies. Stiff modes rule the phonons' mean energy, so the Huang–Rhys factor is a lower bound. This hybrid's light, as it's calculated here, wasn't checked against measurement.", "The charge +3 is stable by only 0.05 eV, which is within this method's error, so it may not be stable at all. HSE06 often makes so wide a gap too narrow, by a few tenths of an eV or, in the widest, by over 2 eV, so levels may lie further from one edge or both than is given, and one just inside the true gap may be missed."], "on DD-RSH-CAM": ["Our DFT code then relaxed the perfect cell and ten of the defect's structures in DD-RSH-CAM, on the same lattice. The perfect cell's atoms hardly moved. The valence-band top and the gap of 3.34 eV are DD-RSH-CAM's by our DFT code for the crystal's own cell, whose atoms were relaxed likewise, but on a k-mesh and with its symmetry kept. That hardly changed the gap. DD-RSH-CAM's share of exact exchange falls from 100% at short range to 15% at long range, which is the inverse of the crystal's electronic permittivity, and is half way between at 0.3 Å.", "At each structure's end our DFT code searched for a lower electronic state, with the net spin free. The atoms were held in that search, so it can miss a state that is lower only once they have moved. For the states that count it found none more than 0.03 eV lower.", "With r²SCAN, VASP also relaxed the states that are stable or nearly so in a larger supercell, of 184 atoms whose images lie 13.0 Å apart, and corrected them likewise. That changed their energies by −0.14 eV at +4, −0.01 eV at +3, +0.12 eV at +2, −0.03 eV at +1, −0.01 eV at 0, +0.01 eV at −1 and −0.04 eV at −2. DD-RSH-CAM wasn't run in that cell, and its energies at those charges are given the same changes. A still larger cell might move a level by up to as much again, either way. Any other charge takes the change of the nearest one that was repeated without a trapped carrier. Where its own hole is spread and not trapped, that state takes the change of the one without it.", "That puts (+4/+3) 2.39 eV, (+3/+1) 2.16 eV, (+1/0) 1.91 eV, (0/−1) 1.33 eV and (−1/−2) 0.73 eV below HSE06's conduction-band bottom.", "At a charge of −2, it has 4 Si at 1.95 Å, where C had 4 Si at 1.89 Å. At a charge of −1, with one unpaired electron and 53% of the atoms' spin on two Si and one Be, it has 4 Si at 1.97 to 2.03 Å, where C had 4 Si at 1.89 Å. At a charge of 0, with two unpaired electrons and 56% of the atoms' spin on one Be and three Si, it has 4 Si at 1.99 to 2.08 Å, where C had 4 Si at 1.89 Å. At a charge of +1, with three unpaired electrons and 58% of the atoms' spin on one Be and four Si, it has 4 Si at 2.11 Å, where C had 4 Si at 1.89 Å. At a charge of +2, it has 3 C at 1.83 Å and 2 Si at 2.22 Å, where C had 4 Si at 1.89 Å (of which 2 Si are now 2.46 to 3.73 Å away), and lies 1.9 Å off the site.", "The defect's own relaxation in DD-RSH-CAM gained 0.01 eV at +4, 0.01 eV at +3, 0.00 eV at +2, 0.01 eV at +1, 0.00 eV at 0, 0.01 eV at −1 and 0.00 eV at −2.", "The atoms then move, by 0.9 amu^½ Å in mass-weighted distance, and give 0.39 eV to phonons, so the emission peaks at 1.42 eV. Of that relaxation, 0.10 eV is the correction for the cell's size, mostly for the ions' polarisation beyond it. The motion and its forces are only those within the cell. By the forces that set off that motion, the phonons' mean energy is 83 meV, and so the Huang–Rhys factor is 4.7. That makes the band 0.43 eV wide at half its height in the cold, and 0.44 eV at 300 K. The two states' parabolas cross 1.3 eV up, which is the classical barrier to capture without light. Any error in DD-RSH-CAM's gap passes into these energies. Stiff modes rule the phonons' mean energy, so the Huang–Rhys factor is a lower bound. This hybrid's light, as it's calculated here, wasn't checked against measurement.", "The charges +3 and +1 are stable by 0.06 eV at most, which is within this method's error, so they may not all be stable."]}, "run_times": ["HSE06 single point, with a search for lower states, in our DFT code (96 atoms): 147 s on 8 vCPUs (AMD EPYC).", "HSE06 relaxation, with a search for lower states, in our DFT code (96 atoms): 65 s on 8 vCPUs (AMD EPYC).", "HSE06 band edges of the host in our DFT code, 2 runs (8 atoms): 6 to 9 s each on 16 vCPUs (AMD EPYC).", "HSE06 relaxation of the host's own cell in our DFT code (8 atoms): 11 s on 8 vCPUs (AMD EPYC).", "HSE06 relaxation, with a search for lower states, in our DFT code, 10 runs (96 atoms): 11 to 39 s each on one H200.", "DD-RSH-CAM single point, with a search for lower states, in our DFT code (96 atoms): 237 s on 8 vCPUs (AMD EPYC).", "DD-RSH-CAM relaxation, with a search for lower states, in our DFT code (96 atoms): 75 s on 8 vCPUs (AMD EPYC).", "DD-RSH-CAM band edges of the host in our DFT code, 2 runs (8 atoms): 7 to 9 s each on 16 vCPUs (AMD EPYC).", "DD-RSH-CAM relaxation of the host's own cell in our DFT code (8 atoms): 19 s on 8 vCPUs (AMD EPYC).", "DD-RSH-CAM relaxation, with a search for lower states, in our DFT code, 10 runs (96 atoms): 15 to 52 s each on one H200.", "HSE06 single point, with a search for lower states, in our DFT code (96 atoms): 19 s on one H200.", "DD-RSH-CAM single point, with a search for lower states, in our DFT code (96 atoms): 22 s on one H200.", "HSE06 single point of a reference in our DFT code, 2 runs (2 to 4 atoms): 13 to 16 s each on 8 vCPUs (AMD EPYC).", "r²SCAN single point, with a search for lower states, in our DFT code, 7 runs (96 atoms): 39 to 196 s each on 8 vCPUs (AMD EPYC, Intel Xeon).", "r²SCAN single point of a reference in our DFT code, 2 runs (2 to 4 atoms): 4 s each on 8 vCPUs (AMD EPYC).", "G₀W₀ of the host in our DFT code (8 atoms): 7 s on 16 vCPUs (AMD EPYC).", "G₀W₀ of a doped supercell in our DFT code, 2 runs (96 atoms): 34 to 35 s each on 16 vCPUs (AMD EPYC)."]}